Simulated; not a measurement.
{"formula": "KZnF3", "space_group": "Pm-3m", "property": "relaxed structure and ground state", "method": {"name": "RPBE", "program": "dft", "in_general": "The crystal is relaxed with density functional theory in a plane-wave PAW code, using RPBE, a GGA functional, with spin. DFT starts from a learned potential's guess (PET-MAD or PET-OMat) where that lies near the starting structure, and from the starting structure too where the guess goes far. A few collinear magnetic orders are tried wherever a moment survives, and the relaxation keeps the starting symmetry unless such an order lowers it. All this is at 0 K, for perfectly ordered crystals, without zero-point energy, spin–orbit coupling, a Hubbard U or long-range dispersion forces."}, "values": {"volume_Å3_per_atom": 14.92, "density_g_per_cm3": 3.6, "formation_energy_eV_per_atom": -2.447, "band_gap_eV": 3.76, "least_direct_gap_eV": 4.97, "magnetic_order": "none"}, "structure": {"cell": {"a": 4.209}, "sites": [["K", "1a", 0, 0, 0], ["Zn", "1b", 0.5, 0.5, 0.5], ["F", "3c", 0, 0.5, 0.5]], "relaxed_in": "RPBE", "starting_structure": "a measured one from the Crystallography Open Database", "before_relaxation": {"space_group": "Pm-3m", "cell": {"a": 4.05}, "sites": [["K", "1a", 0, 0, 0], ["Zn", "1b", 0.5, 0.5, 0.5], ["F", "3c", 0, 0.5, 0.5]]}}, "measured": ["Measured at an unlisted temperature: a = 4.050 Å (Wyckoff, The Structure of Crystals, second edition, 1931; COD 5910077). Cells that old were often given in kX units, and so may be 0.2% too short. The relaxed volume is 12.2% larger."], "notes_on_the_results": {"notes": ["Relaxed KZnF₃: space group Pm-3m, 5 atoms in the primitive cell, 14.92 Å³ per atom, 3.60 g/cm³", "Neighbours: K has 12 F at 2.98 Å [KF₁₂ cuboctahedron]. Zn has 6 F at 2.10 Å [ZnF₆ octahedron]. F has 2 Zn at 2.10 Å (180° apart) and 4 K at 2.98 Å. The shortest K–Zn distance is 3.65 Å.", "Formation energy: −2.447 eV per atom, from bcc K (space group Im-3m), hcp Zn (space group P6_3/mmc) and F₂ molecules.", "Magnetism: no moments survive from a start with parallel spins.", "Band gap (RPBE): 3.76 eV, indirect, from R to Γ. The least direct gap is 4.97 eV, at Γ."]}, "run_times": {"this_calculation": ["RPBE single point, 2 runs (5 atoms): 2 s (128 k-points, spin-polarised) and 2 s (500 k-points) on 4 vCPUs (AMD EPYC).", "RPBE relaxation (5 atoms, 128 k-points, 6 steps): 5 s on 4 vCPUs (AMD EPYC).", "RPBE single point with band energies, 2 runs (5 atoms, 128 k-points): 1 s (bands at 4 k-points) and 2 s (bands at 49 k-points) on 4 vCPUs.", "Together these used 48 vCPU-seconds."]}}